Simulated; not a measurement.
{"material": "amorphous B₂₆Si₂₆Al₂₅Ba₂₃ oxide", "family": "silicate glasses and oxynitrides", "design": {"base": "Si", "second": "B", "second_percent": 26, "third": "Al", "third_percent": 25, "fourth": "Ba", "fourth_percent": 23, "nitrogen": 0}, "nominal_atomic_percent": {"Al": 9.94, "B": 10.34, "Ba": 9.15, "O": 60.24, "Si": 10.34}, "method": "One cell of this glass, which learned potentials quenched from the melt and DFT then relaxed. One cell's values scatter about the glass's. Springs kept the hot anions from pairing. So fast a quench leaves more disorder than a real glass has, and the composition may really crystallise or unmix. VASP then calculated the cells in r²SCAN+rVV10 at one k-point, without spin. A cell counts as relaxed if no force is over 0.15 eV/Å. A learned potential proposes how the ions follow a strain or a field, and directions in which it slides are pinned. That can leave one cell's modulus a fifth too high. The moduli are Voigt's averages, an upper bound. Neighbours are counted within 1.32 times the cation's usual distance to its three nearest anions, and their means are over the cations. The mean bond length averages each kind of bond's median. The formation energy is from the elements' crystals and molecules, whose runs had their own cutoff and k-meshes, with no correction. The electrons' responses are plain r²SCAN's. The spectrum is of independent electrons on a finer mesh, with the empty bands raised by HSE06's shift. Tauc's line is fitted where α is 30,000 to 200,000 per cm, and no gap is given where it ends well below the cells' lowest transitions. The index is at 633 nm, from ε∞ in a finite field, with that spectrum's dispersion.", "check_against_measurements": {"summary": "Against measurements on dense films and bulk glasses of oxides and oxynitrides, this method's mean error, and its root-mean-square error in a change, were: density 1% low and 5% (45 cases); Young's modulus 18% low and 21% (29 cases); index 1% high and 3% (34 cases); dielectric constant κ 3% low and 37% (76 cases); Tauc gap 13% low and 23% (31 cases, and 1 with no value). Over amorphous materials of all sorts, they were 1% high and 2% for 50 bond lengths, and 1% high and 13% for 53 coordination numbers. No formation energy or thermal conductivity was compared.", "properties": {"density": {"bar": "met", "least_change_taken_as_resolved": "12%"}, "Young's modulus": {"bar": "missed, with an error in a change of 21% (23% among films), against a bar of 11% and 64% for predicting no change", "least_change_taken_as_resolved": "26%"}, "refractive index": {"bar": "missed, with an error in a change of 4.1% among films, against a bar of 3.5% and 19% for predicting no change", "least_change_taken_as_resolved": "7%"}, "dielectric constant κ": {"bar": "missed, with an error in a change of 37% (45% among films), against a bar of 15% and 90% for predicting no change", "least_change_taken_as_resolved": "57%"}, "Tauc gap": {"bar": "missed, with an error in a change of 23%, against a bar of 9% and 39% for predicting no change", "least_change_taken_as_resolved": "26%"}, "mean bond length": {"bar": "missed, with an error in a change of 2.7% among films, against a bar of 2% and 22% for predicting no change", "least_change_taken_as_resolved": "4%"}, "mean coordination number": {"bar": "missed, with an error in a change of 13% (15% among films), against a bar of 10% and 69% for predicting no change", "least_change_taken_as_resolved": "17%"}}}, "atoms_in_the_cell": {"Al": 10, "B": 10, "Ba": 9, "O": 59, "Si": 10}, "density_g_per_cm3": 3.29, "youngs_modulus_gpa": 46.778, "mean_coordination": 4.615, "mean_bond_length_angstrom": 2.062, "formation_energy_ev_per_atom": -3.056, "static_dielectric_constant": 7.412, "refractive_index": 1.591, "tauc_gap_ev": 6.302, "bulk_modulus_gpa": 38.642, "shear_modulus_gpa": 18.016, "electronic_dielectric_constant": 2.493, "hse06_gap_between_levels_at_gamma_ev": 4.987, "failures": [], "structure_from_the_learned_potential": {"cubic_cell_side_angstrom": 11.345, "positions_angstrom": {"Al": [[10.141, 11.255, 10.14], [3.156, 9.248, 1.821], [3.737, 4.916, 5.539], [0.685, 7.429, 7.121], [3.679, 0.419, 8.939], [4.634, 10.663, 0.102], [4.768, 8.931, 4.378], [10.801, 9.728, 5.732], [6.578, 1.436, 5.111], [0.378, 9.739, 2.831]], "B": [[7.226, 7.972, 8.842], [8.52, 11.066, 5.998], [6.332, 4.037, 11.304], [4.508, 2.405, 6.712], [4.966, 7.117, 6.513], [9.938, 11.088, 1.347], [10.295, 2.371, 8.688], [10.684, 0.716, 6.871], [0.509, 1.133, 2.247], [10.106, 8.959, 8.506]], "Ba": [[7.13, 1.419, 8.711], [3.076, 3.538, 1.486], [8.226, 7.423, 5.222], [4.387, 6.801, 10.479], [2.446, 0.61, 4.932], [1.835, 3.51, 8.369], [11.204, 6.777, 1.568], [7.511, 9.034, 1.082], [9.543, 3.389, 0.083]], "O": [[7.581, 8.0, 7.646], [6.12, 9.743, 3.504], [7.838, 2.419, 4.477], [3.911, 9.81, 5.652], [5.514, 7.642, 5.363], [0.614, 2.255, 3.241], [6.796, 7.916, 10.035], [4.497, 7.978, 7.527], [0.298, 4.248, 1.556], [11.038, 3.362, 9.342], [9.178, 3.02, 7.844], [2.495, 1.249, 9.986], [3.676, 3.181, 5.933], [7.211, 0.019, 5.898], [10.154, 9.9, 2.005], [2.047, 8.369, 6.782], [1.482, 8.783, 1.864], [8.329, 6.825, 2.192], [3.914, 5.27, 3.827], [5.694, 11.327, 1.369], [3.19, 10.313, 8.137], [9.701, 10.183, 8.841], [9.113, 11.026, 0.236], [10.482, 0.958, 1.719], [0.184, 11.266, 6.14], [2.128, 5.316, 6.145], [0.664, 6.448, 8.585], [0.098, 8.992, 4.35], [5.064, 11.336, 9.918], [9.315, 0.635, 6.684], [10.405, 5.806, 10.731], [3.171, 6.128, 1.427], [11.196, 1.59, 7.763], [11.239, 6.607, 5.777], [7.328, 4.917, 3.656], [11.176, 4.106, 6.471], [0.432, 11.038, 10.681], [5.017, 4.393, 11.265], [9.566, 5.649, 8.062], [10.757, 8.723, 7.27], [5.827, 2.299, 6.445], [4.514, 8.951, 0.617], [5.392, 1.006, 3.88], [4.79, 5.779, 6.644], [3.772, 10.483, 3.023], [1.017, 11.343, 2.923], [9.606, 1.464, 9.595], [9.707, 3.83, 3.331], [9.968, 7.909, 9.359], [6.987, 3.199, 10.504], [5.707, 6.468, 2.238], [0.697, 4.777, 4.013], [3.807, 7.966, 3.194], [7.181, 4.659, 0.99], [2.891, 10.801, 0.459], [3.929, 1.697, 7.738], [8.755, 4.641, 5.745], [1.378, 1.522, 1.056], [9.066, 9.926, 5.494]], "Si": [[10.504, 6.338, 9.253], [5.312, 11.054, 2.918], [7.165, 5.717, 2.223], [3.405, 9.156, 7.061], [11.308, 3.715, 3.012], [1.732, 0.46, 11.206], [0.637, 5.212, 5.561], [8.401, 3.878, 4.315], [4.112, 6.43, 2.692], [9.659, 4.343, 7.1]]}}, "structure_relaxed_by_dft": {"cubic_cell_side_angstrom": 11.273, "positions_angstrom": {"Al": [[10.056, 11.165, 10.089], [3.145, 9.21, 1.804], [3.731, 4.901, 5.503], [0.673, 7.341, 7.123], [3.662, 0.437, 8.878], [4.633, 10.617, 0.101], [4.767, 8.889, 4.371], [10.759, 9.641, 5.705], [6.553, 1.448, 5.075], [0.392, 9.644, 2.831]], "B": [[7.184, 7.971, 8.802], [8.474, 10.991, 5.949], [6.247, 3.997, 11.165], [4.512, 2.415, 6.653], [4.982, 7.085, 6.494], [9.861, 11.002, 1.367], [10.225, 2.368, 8.649], [10.641, 0.714, 6.838], [0.507, 1.117, 2.258], [10.006, 8.89, 8.459]], "Ba": [[7.106, 1.333, 8.62], [3.076, 3.536, 1.477], [8.225, 7.327, 5.223], [4.387, 6.808, 10.398], [2.449, 0.649, 4.918], [1.824, 3.505, 8.35], [11.096, 6.746, 1.488], [7.431, 8.965, 1.143], [9.41, 3.314, 0.137]], "O": [[7.527, 8.019, 7.601], [6.085, 9.733, 3.492], [7.847, 2.338, 4.374], [3.873, 9.741, 5.628], [5.532, 7.608, 5.342], [0.618, 2.249, 3.24], [6.768, 7.909, 10.002], [4.521, 7.952, 7.513], [0.364, 4.219, 1.495], [10.943, 3.384, 9.297], [9.102, 2.983, 7.79], [2.476, 1.26, 9.922], [3.659, 3.165, 5.866], [7.158, 0.02, 5.865], [10.09, 9.809, 2.015], [2.059, 8.248, 6.809], [1.481, 8.721, 1.826], [8.307, 6.752, 2.196], [3.899, 5.258, 3.795], [5.656, 0.062, 1.363], [3.142, 10.257, 8.107], [9.588, 10.118, 8.783], [9.031, 10.94, 0.255], [10.399, 0.949, 1.737], [0.214, 11.173, 6.122], [2.125, 5.291, 6.13], [0.607, 6.347, 8.581], [0.14, 8.88, 4.344], [5.05, 11.269, 9.84], [9.27, 0.638, 6.635], [10.153, 5.715, 10.669], [3.152, 6.122, 1.394], [11.152, 1.59, 7.732], [11.139, 6.547, 5.767], [7.235, 4.819, 3.585], [11.109, 4.045, 6.406], [0.417, 10.94, 10.625], [4.932, 4.37, 11.119], [9.448, 5.62, 7.95], [10.692, 8.653, 7.243], [5.84, 2.357, 6.395], [4.542, 8.917, 0.646], [5.322, 1.054, 3.886], [4.793, 5.743, 6.618], [3.729, 10.465, 2.997], [1.003, 11.254, 2.94], [9.553, 1.455, 9.559], [9.661, 3.854, 3.238], [9.86, 7.842, 9.317], [6.899, 3.127, 10.397], [5.682, 6.469, 2.204], [0.726, 4.767, 3.969], [3.794, 7.951, 3.186], [7.095, 4.645, 0.923], [2.883, 10.715, 0.438], [3.94, 1.68, 7.664], [8.69, 4.574, 5.659], [1.376, 1.494, 1.069], [9.027, 9.854, 5.442]], "Si": [[10.348, 6.25, 9.202], [5.264, 11.039, 2.906], [7.113, 5.669, 2.179], [3.39, 9.092, 7.046], [11.273, 3.713, 2.956], [1.719, 0.447, 11.132], [0.643, 5.173, 5.521], [8.354, 3.822, 4.226], [4.088, 6.422, 2.663], [9.583, 4.289, 7.021]]}}, "run_times": ["melt and quench on the learned potential PET-MAD-S 1.6 (with VASP's single points, to correct its pressure), 6 runs (98 to 101 atoms): 8,030 to 15,821 s each on 4 vCPUs (AMD EPYC).", "r²SCAN+rVV10 relaxation in VASP, 6 runs (98 to 101 atoms): 317 to 1,574 s each on 16 vCPUs (AMD EPYC).", "r²SCAN response to a field in VASP, 4 runs (98 to 101 atoms): 1,480 to 4,605 s each on 16 vCPUs (AMD EPYC).", "r²SCAN+rVV10 force constants in VASP, 4 runs (98 to 101 atoms): 437 to 601 s each on 16 vCPUs (AMD EPYC).", "r²SCAN+rVV10 elastic constants in VASP, 6 runs (98 to 101 atoms): 736 to 1,916 s each on 16 vCPUs (AMD EPYC, Intel Xeon).", "HSE06 levels in VASP, 4 runs (98 to 101 atoms): 160 to 342 s each on 16 vCPUs (AMD EPYC, Intel Xeon).", "r²SCAN optical spectrum in VASP, 4 runs (98 to 101 atoms): 662 to 1,482 s each on 16 vCPUs (AMD EPYC)."]}